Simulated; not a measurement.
{"formula": "LiAgPtCl6", "space_group": "P-31c", "property": "band gap", "method": {"name": "HSE06, without phonons or spin–orbit coupling, but for the values that name the coupling", "program": "dft", "known_error": "We have no test on such crystals, and in our tests on nine compounds of Pd, Pt or Ir without moments, none an oxide, fluoride or chloride, HSE06 missed the measured gap by 0.3 eV on average, either way."}, "notes": ["If this gap lies between the filled and the empty d levels of Pt, excitations within that shell can absorb light far below it.", "HSE06's band edges were sought on its k-mesh, at points where the ground state's bands lie at or near their edges, and where its own levels pointed to a narrower gap. So a place that symmetry doesn't fix is usually taken from those bands, and is only rough.", "The change that spin–orbit coupling makes to the gap is from HSE06 made self-consistent with it.", "Coordinates of k are in the reciprocal axes of the conventional cell."], "values": {"band_gap_eV": 2.51, "gap_type": "indirect", "valence_top_at": "Γ", "conduction_bottom_at": "near k = (0.43, −0.19, 0.33)", "least_direct_gap_eV": 2.58, "least_direct_gap_at": "near k = (0.61, −0.26, 0.32)", "band_gap_with_spin_orbit_eV": 2.53, "least_direct_gap_with_spin_orbit_eV": 2.59}, "structure": {"cell": {"a": 6.262, "c": 11.66}, "sites": [["Li", "2c", "1/3", "2/3", 0.25], ["Ag", "2b", 0, 0, 0], ["Pt", "2d", "2/3", "1/3", 0.25], ["Cl", "12i", 0.0227, 0.3667, 0.6339]], "relaxed_in": "r²SCAN", "starting_structure": "a calculated one from the Alexandria database"}, "ground_state": {"method": "r²SCAN", "program": "dft", "energy_above_hull_meV_per_atom": 17, "band_gap_eV": 1.53, "band_gap_with_spin_orbit_eV": 1.52, "magnetic_order": "none"}, "run_times": {"this_property": ["HSE06 single point with band energies, 2 runs (18 atoms): 22 s (12 k-points, bands at 2 k-points) and 40 s (32 k-points, bands at 4 k-points) on 16 vCPUs (Intel Xeon).", "HSE06+SOC single point with band energies (18 atoms, 12 k-points, bands at 2 k-points): 2.1 min on 32 vCPUs (Intel Xeon).", "Together these used 85 vCPU-minutes."]}}